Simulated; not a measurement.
{"formula": "NaInCr4S8", "space_group": "F-43m", "property": "Bader charges", "method": {"name": "r²SCAN, with Bader's analysis of the density", "program": "our DFT code", "known_error": "In our tests on over 100 crystals, our DFT code's and VASP's mean charges of an element differed by 0.01 e in the median, and by about 0.3 e at most, in perchlorates, where our DFT code's match a calculation with all the electrons."}, "notes": ["A Bader charge is not an oxidation state: in a salt it's usually smaller, and in an alloy it also counts how the atoms share the space.", "Our own script averages the atoms' charges, and gives any maximum of the density on a bond between two like atoms of a non-metal or metalloid to those atoms.", "The remaining notes are on the crystal's structure and ground state.", "r²SCAN can choose the wrong magnetic order, or give one to a crystal that really has none."], "caution": "The crystal's structure or ground state is in some doubt; see the notes after the results.", "structure": {"cell": {"a": 10.338}, "sites": [["Na", "4a", 0, 0, 0], ["In", "4c", 0.25, 0.25, 0.25], ["Cr", "16e", 0.6296, 0.6296, 0.6296], ["S", "16e", 0.3889, 0.3889, 0.3889], ["S", "16e", 0.8579, 0.8579, 0.8579]], "relaxed_in": "r²SCAN", "starting_structure": "a calculated one, made by putting other elements into a structure from the Materials Project or the Crystallography Open Database and relaxing it with the learned potential PET-OMat"}, "values": {"mean_charges_e": {"Na": 0.83, "In": 1.35, "Cr": 1.42, "S": -0.98}, "mean_basin_volumes_Å3": {"Na": 8.9, "In": 19.7, "Cr": 10.0, "S": 25.9}}, "ground_state": {"method": "r²SCAN", "program": "our DFT code", "energy_above_hull_meV_per_atom": 8, "magnetic_order": "ferromagnetic"}, "notes_on_the_results": {"notes": ["The remaining notes are on the crystal's structure and ground state.", "The gap depends on the magnetic order: on the k-points of the final runs in r²SCAN, an order with opposed spins at +4.8 meV per Cr has a gap about 0.6 eV wider than the given order's.", "Without a U, the gap in r²SCAN of a compound with moments on an open d shell can be several times too narrow."]}, "run_times": {"this_property": ["Our DFT code, r²SCAN single point with Bader charges (14 atoms, 6×6×6 k-mesh, spin-polarised): 1.7 min on 4 vCPUs (Intel Xeon)."]}}